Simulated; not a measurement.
{"material": "amorphous Si₇₁B₂₁Ca₈ oxynitride with 20% N", "nominal_atomic_percent": {"B": 7.92, "Ca": 3.02, "N": 12.45, "O": 49.81, "Si": 26.79}, "how_its_cells_were_made": "The learned potential PET-MAD-S 1.6 cooled 6 melts of about 98 atoms (starting temperature 3900 to 4500 K) at 110 to 120 K/ps, with its pressure corrected to DFT's, to 45% of their starting temperature, and then to 300 K in a few ps. VASP, in r²SCAN+rVV10 without spin, then relaxed each glass's atoms and volume at 0 K. Springs kept the hot anions from pairing. So fast a quench leaves more disorder than a real glass has, and the composition may really crystallise or unmix.", "cell": "Number 1 of 6. One cell's values scatter about the glass's.", "atoms_in_the_cell": {"B": 8, "Ca": 3, "N": 12, "O": 49, "Si": 26}, "structure": {"method": "A learned potential's quench, last relaxed in r²SCAN+rVV10 by our DFT code.", "cubic_cell_side_angstrom": 10.917, "positions_angstrom": {"B": [[7.47, 1.62, 7.4], [1.28, 7.19, 1.99], [2.37, 6.85, 7.92], [10.82, 9.82, 6.0], [2.83, 3.41, 3.26], [10.27, 6.45, 3.65], [5.52, 10.89, 7.12], [1.19, 0.83, 7.23]], "Ca": [[9.0, 7.08, 6.37], [2.08, 8.27, 5.41], [9.44, 0.75, 4.7]], "N": [[2.88, 3.03, 4.63], [5.62, 10.59, 5.65], [6.09, 1.21, 7.62], [8.54, 7.54, 8.58], [4.81, 9.99, 8.08], [2.76, 0.4, 1.26], [10.84, 7.27, 2.48], [5.85, 3.29, 9.59], [7.33, 0.89, 3.61], [8.5, 0.78, 6.97], [3.28, 7.72, 7.37], [0.2, 10.74, 7.08]], "O": [[6.87, 8.71, 4.17], [7.7, 2.99, 7.63], [5.37, 2.19, 4.84], [10.8, 5.47, 9.95], [7.18, 6.46, 10.61], [10.34, 3.78, 0.92], [4.31, 2.63, 0.9], [0.14, 2.11, 4.39], [5.04, 10.63, 0.05], [6.84, 2.4, 1.14], [8.88, 2.84, 2.82], [2.65, 9.96, 9.99], [1.48, 1.41, 8.41], [5.76, 8.02, 6.42], [1.28, 6.43, 7.09], [8.96, 9.14, 2.6], [0.64, 9.45, 1.19], [10.32, 5.02, 3.36], [9.4, 9.99, 9.11], [0.92, 4.01, 6.03], [4.69, 6.65, 3.33], [0.46, 9.61, 4.84], [5.67, 7.57, 8.93], [8.45, 4.14, 9.95], [9.34, 8.33, 0.27], [4.13, 8.8, 4.37], [8.3, 5.11, 1.72], [8.87, 6.94, 4.0], [1.98, 2.67, 10.66], [0.06, 6.51, 4.99], [4.9, 4.69, 5.15], [4.88, 0.28, 2.93], [2.09, 2.75, 2.34], [6.98, 7.23, 2.11], [2.31, 6.39, 9.22], [4.27, 3.1, 7.18], [0.25, 7.98, 9.48], [9.53, 9.28, 6.39], [4.26, 8.95, 1.74], [2.3, 7.6, 2.86], [3.98, 1.32, 9.23], [5.83, 4.8, 1.08], [7.0, 5.43, 8.17], [2.59, 5.91, 4.92], [1.9, 1.34, 6.19], [1.57, 6.84, 0.7], [3.51, 4.52, 2.84], [10.56, 2.85, 9.44], [0.49, 0.57, 10.66]], "Si": [[7.03, 5.91, 1.16], [4.3, 10.58, 1.53], [2.78, 2.12, 1.04], [4.79, 8.26, 7.77], [0.88, 1.88, 9.79], [1.61, 10.45, 0.3], [7.93, 7.99, 3.18], [1.19, 5.56, 5.73], [4.13, 10.64, 9.57], [5.78, 0.73, 4.27], [5.61, 8.98, 5.14], [5.01, 2.27, 8.42], [9.56, 8.41, 9.56], [3.88, 7.99, 2.95], [7.12, 6.84, 9.06], [9.46, 10.54, 7.6], [7.28, 3.97, 8.83], [1.35, 2.56, 5.26], [5.66, 3.33, 0.39], [3.94, 5.44, 4.1], [4.34, 3.2, 5.56], [7.57, 2.02, 2.49], [10.03, 4.1, 10.28], [9.53, 4.23, 2.23], [10.19, 8.6, 1.62], [0.99, 6.66, 10.09]]}}, "density": {"method": "The volume that VASP's r²SCAN+rVV10 gave after the learned potential's quench.", "known_error": "It was 4% from the measured density (root mean square) in 45 oxide glasses and dense films.", "g_per_cm3": 2.41}, "thermal_conductivity": {"method": "Calculated by the harmonic theory of Allen and Feldman, in r²SCAN+rVV10 without spin, by our plane-wave PAW DFT code. That relaxed the cell's atoms again at its volume, to 0.003 eV/Å, and found its force constants by perturbation theory, at 500 eV and Γ. They were interpolated to 4×4×4 wavevectors, with the long-ranged forces of the Born charges. A mode's diffusivity sums its couplings to the others by the heat flux, and we gave that sum's delta function a Gaussian's standard deviation of 1.7 meV, which is four spacings of the lower half of the modes. The modes have Bose–Einstein statistics, and the structure is frozen at every temperature. Anharmonicity, the long free paths of sound waves, any electrons' heat and a film's interfaces are left out.", "known_error": "It usually reads low, and it failed its check on films. For about 55 bulk oxide glasses at room temperature, it gave a median 0.8 of the measured value, and 0.65 to 1.1 for eight in ten. About a quarter of those were measured as diffusivities, which we multiplied by our own heat capacities. For 19 oxide and nitride films the median was 0.8 too, but that range was 0.5 to 1.6, and it predicted the changes between one laboratory's films no better than assuming none. In–Zn and In–Ga–Zn oxides read 0.45 to 0.75, and no oxide of Hf or Zr could be checked. Other temperatures are nearly unchecked, and the cold values can be much lower still, as Si₃N₄'s was at 100 K.", "cautions": ["Some of these results are doubtful; see the notes after them."], "at_300_k_w_per_m_k": 0.861, "along_x_y_and_z_at_300_k_w_per_m_k": [0.788, 0.914, 0.881], "by_temperature_w_per_m_k": {"100 K": 0.398, "150 K": 0.571, "200 K": 0.696, "250 K": 0.789, "300 K": 0.861, "400 K": 0.962, "500 K": 1.03, "600 K": 1.07}, "notes_on_the_results": {"cautions": ["In this cell, some interpolated modes away from Γ are imaginary, and are left out."]}}, "dielectric_response": {"method": "Perturbation theory in r²SCAN+rVV10 by our DFT code, on a shifted 2×2×2 mesh, with the ions' part from the harmonic modes at Γ. One soft mode can dominate that part in a cell.", "known_error": "These weren't themselves checked against measurements. In 356 oxide cells both constants were a median 2% above those of a method in VASP, whose static constant erred by about 25% against measured oxides. That one was 1.6 to 1.8 times too high for five of nine films with much La or Zr, and only 0.4 to 0.6 of the four highest measured constants, those of Nb₂O₅, SrTa₂O₆, LaLuO₃ and a bismuth borate.", "electronic_dielectric_constant": 2.54, "static_dielectric_constant": 5.39, "mean_born_charges_e": {"B": 2.1, "Ca": 2.31, "N": -1.99, "O": -1.7, "Si": 3.22}}, "run_times": ["r²SCAN+rVV10 relaxation, perturbation theory with a field and Allen–Feldman sums in our DFT code (98 atoms): 373 s on 16 vCPUs (AMD EPYC)."]}